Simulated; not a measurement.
{"formula": "NiS2O6F2", "space_group": "P-3", "property": "Bader charges", "method": {"name": "r²SCAN+U+rVV10 (U = 2.4 eV on Ni), with Bader's analysis of the density", "program": "our DFT code", "known_error": "In our tests on over 100 crystals, our DFT code's and VASP's mean charges of an element differed by 0.01 e in the median, and by about 0.3 e at most, in perchlorates, where our DFT code's match a calculation with all the electrons."}, "notes": ["A Bader charge is not an oxidation state: in a salt it's usually smaller, and in an alloy it also counts how the atoms share the space.", "Our own script averages the atoms' charges, and gives any maximum of the density on a bond between two like atoms of a non-metal or metalloid to those atoms.", "The remaining notes are on the crystal's structure and ground state.", "In our tests on oxides of divalent Mn or Ni, the gap in r²SCAN with a U was mostly too narrow, by up to 1.8 eV.", "r²SCAN+U+rVV10 can choose the wrong magnetic order, or give one to a crystal that really has none."], "caution": "The crystal's structure or ground state is in some doubt; see the notes after the results.", "values": {"mean_charges_e": {"Ni": 1.5, "S": 4.11, "O": -1.38, "F": -0.72}, "mean_basin_volumes_Å3": {"Ni": 8.6, "S": 3.6, "O": 14.7, "F": 14.6}}, "structure": {"cell": {"a": 4.89, "c": 6.679}, "sites": [["Ni", "1a", 0, 0, 0], ["S", "2d", "1/3", "2/3", 0.2304], ["O", "6g", 0.0622, 0.3645, 0.1803], ["F", "2d", "1/3", "2/3", 0.4634]], "relaxed_in": "r²SCAN+U+rVV10 (U = 2.4 eV on Ni)", "starting_structure": "a calculated one from the Alexandria database"}, "ground_state": {"method": "r²SCAN+U+rVV10", "program": "our DFT code", "energy_above_hull_meV_per_atom": 0, "magnetic_order": "ferromagnetic", "kind_of_order_is_decided_in_this_method": false}, "notes_on_the_results": {"notes": ["The basins leave out 4% of the cell, where the density is under 0.001 electrons per bohr³.", "The remaining notes are on the crystal's structure and ground state.", "The magnetic order is undecided, since the lowest states are too close to rank with confidence."]}, "run_times": {"this_property": ["Our DFT code, r²SCAN+U+rVV10 single point with Bader charges (11 atoms, 288 k-points, spin-polarised): 28 s on 16 vCPUs (AMD EPYC)."]}}